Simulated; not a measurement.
{"formula": "Ca3La2N4", "space_group": "C2/m", "property": "elastic stiffness", "method": {"name": "r²SCAN, from the stresses under strains of about 2% with the atoms relaxed, at 0 K", "program": "dft", "known_error": "In our tests of r²SCAN on semiconductors and insulators without moments, the bulk modulus was typically 6% from the measured one (167 crystals), and the shear modulus 4%, mostly too high (57). The strained cells have tetrahedra with Blöchl's correction."}, "notes": ["The constants are the independent ones, in Voigt's notation, with x along a and y in the plane of a and b.", "The first three moduli are a polycrystal's, as Hill's means of Reuss's and Voigt's bounds, and they give the sound speeds and the Debye temperature. The hydrostatic bulk modulus is a single crystal's, in the limit of zero pressure. The minimum conductivity is Cahill's estimate of what vibrations alone would carry in the same solid fully disordered, at high temperature, and isn't the crystal's.", "An elastically stable crystal can still have unstable vibrations."], "caution": "Some of these results are doubtful; see the notes after them.", "values": {"bulk_modulus_GPa": 54.6, "shear_modulus_GPa": 30.4, "young_modulus_GPa": 77.0, "poisson_ratio": 0.27, "elastically_stable": true, "elastic_constants_GPa": {"C11": 116, "C12": 16.1, "C13": 47.0, "C22": 151, "C23": 30.6, "C33": 97.2, "C44": 25.7, "C55": 35.2, "C66": 28.9, "C15": 3.2, "C25": 14.9, "C35": 34.7, "C46": 9.9}, "density_g_per_cm3": 4.43, "hydrostatic_bulk_modulus_GPa": 48.0, "bulk_modulus_bounds_GPa": [48.0, 61.2], "shear_modulus_bounds_GPa": [24.9, 35.9], "universal_anisotropy_index": 2.5, "bulk_over_shear_modulus": 1.8, "young_moduli_along_x_y_z_GPa": [84.9, 140, 45.6], "linear_compressibilities_along_x_y_z_per_TPa": [3.35, 5.24, 12.2], "longitudinal_sound_speed_km_per_s": 4.63, "transverse_sound_speed_km_per_s": 2.62, "mean_sound_speed_km_per_s": 2.91, "debye_temperature_K": 326, "minimum_lattice_thermal_conductivity_W_per_m_K": 0.77}, "structure": {"cell": {"a": 11.854, "b": 3.583, "c": 9.079, "beta": 118.04}, "sites": [["Ca", "2a", 0, 0, 0], ["Ca", "4i", 0.2163, 0, 0.8376], ["La", "4i", 0.3997, 0, 0.6337], ["N", "4i", 0.1974, 0, 0.3037], ["N", "4i", 0.4057, 0, 0.1163]], "relaxed_in": "r²SCAN", "starting_structure": "a calculated one from the Alexandria database"}, "ground_state": {"method": "r²SCAN", "program": "dft", "energy_above_hull_meV_per_atom": 78, "magnetic_order": "none"}, "notes_on_the_results": {"notes": ["The crystal is so anisotropic that its polycrystal's shear modulus, and what follows from that, is only a rough guide.", "A strain moves atoms by up to 0.07 Å, so a constant may depend on the strain's size. In one such metal, a shear constant was two fifths lower at a third of the strain, and in another it hardly changed.", "The remaining notes are on the crystal's structure and ground state.", "In r²SCAN, a gap as narrow as this crystal's is often half the real one, or less."]}, "run_times": {"this_property": ["r²SCAN relaxation in a fixed cell for the elastic constants, 9 runs (9 atoms, 16×16×16 k-mesh): from 43 s to 2.4 min (both of those: 6 steps) on 16 vCPUs (AMD EPYC), summing to 13 min.", "r²SCAN single point for the elastic constants (9 atoms, 16×16×16 k-mesh): 38 s on 16 vCPUs (AMD EPYC).", "Together these used 3.6 vCPU-hours."]}}